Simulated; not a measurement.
{"film": "amorphous In–Ga oxide (In:Ga = 1:2)", "defect": "an oxygen vacancy", "method": "Plane-wave PAW DFT in VASP 6.6.1, with the potentials In_d, Ga_d_GW, Zn, O and H, at 450 eV, in a periodic amorphous cell of about 72 metal atoms, made self-consistent at the one k-point (¼, ¼, ¼). Each run begins with a rough one in PBEsol, which in a charged cell gives a BRMIX warning, as it starts from neutral atoms. Every run is a single point at a structure that r²SCAN relaxed in our DFT code, in a cell that a learned potential had quenched. A defect's structure is a minimum from a search about one site. It needn't be the lowest there, nor its charge the stable one. The cell has one defect for about 100 O, and a uniform background cancels any charge. Its O are matched to the perfect film's by the least movement, which also names any vacant site, and a distance from the defect is from the nearest of that site and its H. r²SCAN and LAK are meta-GGAs, and HSE06 is a screened hybrid. A quadrupole coupling, as NMR sees it, is C_Q = eQV_zz/h, where V_zz is the largest principal value in size of the electric field gradient at the nucleus, with the atoms at rest and no spin. η is that tensor's asymmetry, from 0 to 1, and near 1 the sign of C_Q means little. Q is 2.85783 for ²H, −25.58 for ¹⁷O, 772 for ¹¹⁵In, 107 for ⁷¹Ga and 122 for ⁶⁷Zn, in mb (Pyykkö, Mol. Phys. 116, 1328, 2018), the last good to 8%. The cores are frozen, so their polarisation is left out. The atoms described are any H, any hydroxyl's O, the nearest metal to any H on metal and, where electrons are trapped, the nearby metal or pair of metals whose spheres gain most s electrons in r²SCAN. Beside an H, those must also match the metals that hold the electrons in our DFT code. If that leaves no O or no metal, the most changed one is added, which is that within 4 Å whose 1s level the defect moves most, up or down. In, Ga and Zn count as bonded to O within 2.65, 2.35 and 2.5 Å, and to H within 2.45, 2.2 and 2.25, and H to O within 1.3.", "film's_making": "The film is modelled by 8 cubic, periodic and stoichiometric cells of 180 atoms, with no surface and no hydrogen of their own. A learned potential cooled each from a melt, at 10 K/ps from 1,900 to 700 K, at no pressure. r²SCAN relaxed the cells to zero pressure, though a cube keeps a shear stress of about 1 GPa, and aged them: it put a vacancy (neutral, and +2) or a proton at each O, or a hydride beside each metal atom, relaxed, undid that and relaxed again, and kept any form that was over 0.04 eV lower with no O–O or metal–metal bond. A wider search can still find lower ones. A sputtered or ALD film isn't made so, and its structure may differ.", "known_errors": "Against PySCF's r²SCAN with all electrons in 11 small molecules, the gradients at In, Ga and Zn were on average 10 to 12% too small with the usual potentials, and 2 to 4% with semicore ones, which free the next s and p shells. With either they were about 4% too small at O, and 3% too large at H. In four cells of amorphous InGaZnO₄, semicore potentials raised In's by 10%, Ga's by 9% and Zn's by 4%. No value here is corrected for that. In five defects' cells with the usual potentials, a cutoff of 600 eV or four k-points moved an element's in r²SCAN by under 1% on average. No larger cell was tried, and no second code has repeated a film.", "lab_check": "Against seven measured couplings of Zn, Ga and O in crystalline oxides and hydroxides, r²SCAN's median miss was 20%, which misses our bar of 15%, LAK's 20% and HSE06's 18%. r²SCAN's were 20 to 26% too small at three Ga, 43% at the one Zn, and up to 17% too large at three O. With semicore potentials, which we tried afterwards, its median miss was 18%. We found none at In or H, or in a film.", "series": "Quadrupole couplings: oxygen vacancies in amorphous In–Ga oxide (In:Ga = 1:2)", "cell": {"name": "cell 7, site 105", "atoms_with_no_defect": "In24 Ga48 O108", "side_Å": 13.11, "film's_density_g/cm³": 5.82}, "charge": "+2", "metals_about_the_vacant_site_in_the_perfect_film": "InGa2", "atoms_within_4_Å_of_the_defect_or_described_below,_by_their_numbers_in_this_cell,_xyz_in_Å": "the vacant site: 0.00 0.00 0.00; O 105: 0.30 1.70 -0.30; In 8: -1.72 0.96 -0.57; O 97: -1.87 -0.70 0.69; Ga 67: -0.50 -1.75 1.22; Ga 49: 1.66 1.42 0.91; O 151: 1.14 -2.29 0.36; O 147: 2.71 0.46 -0.56; Ga 68: 2.63 -1.36 -0.24; O 144: 2.42 0.08 1.99; O 78: 0.14 -1.34 2.86; O 84: -0.09 -2.11 -2.42; O 126: 0.62 1.97 2.47; O 140: -2.23 1.92 1.36; O 74: -2.24 0.08 -2.43; Ga 43: -0.82 2.96 2.01; Ga 31: 2.70 1.78 -1.93; O 122: -2.06 2.93 -1.17; In 21: -3.10 0.08 2.27; O 86: -0.91 -3.57 1.16; In 4: -0.07 3.69 -1.14; Ga 46: -1.48 -1.46 -3.31; In 1: 1.13 0.40 3.79", "about_this_form": ["A wider search in r²SCAN has since found a lower form at this site and charge.", "The film doesn't go back once this defect is undone, so its changes include a lasting rearrangement."], "nuclei": [{"nucleus": "¹⁷O of atom 147", "is": "the most changed O within 4 Å", "neighbours_(and_how_many_O_each_metal_has)": "Ga at 1.85 Å (4 O), Ga at 1.89 Å (4 O), Ga at 2.05 Å (5 O)", "from_the_defect_Å": 2.8, "in_the_perfect_film": "Ga at 1.85 Å (5 O), Ga at 1.98 Å (5 O), In at 2.23 Å (6 O)", "moved_from_there_Å": 0.84, "in_the_perfect_film_in_r²SCAN": {"C_Q_MHz": -5.13, "η": 0.67}, "C_Q_MHz": {"r²SCAN": -6.39, "LAK": -6.1, "HSE06": -6.6}, "η": {"r²SCAN": 0.8, "LAK": 0.76, "HSE06": 0.81}}, {"nucleus": "⁷¹Ga of atom 31", "is": "the most changed metal within 4 Å", "neighbours": "O at 1.83, 1.85, 1.89 and 1.91 Å; nearest metal Ga at 3.04 Å", "from_the_defect_Å": 3.76, "in_the_perfect_film": "O at 1.87, 1.92, 1.97, 1.97 and 1.98 Å; nearest metal In at 3.09 Å", "moved_from_there_Å": 0.19, "in_the_perfect_film_in_r²SCAN": {"C_Q_MHz": 10.2, "η": 0.67}, "C_Q_MHz": {"r²SCAN": 24.7, "LAK": 24.7, "HSE06": 25.2}, "η": {"r²SCAN": 0.33, "LAK": 0.34, "HSE06": 0.34}}], "other_atoms_within_4_Å": {"columns": "the atom (and its neighbours), its distance from the defect in Å, C_Q in MHz in the perfect film in r²SCAN, the same here in r²SCAN, LAK and HSE06, and η here in r²SCAN", "rows": ["O 105 (In2Ga, was InGa2) 1.75 4.98 5.25 4.99 5.40 0.69", "In 8 (5 O, was 6 O) 2.05 165 293 289 303 0.49", "O 97 (In2Ga) 2.11 4.22 5.54 5.14 5.75 0.47", "Ga 67 (4 O, was 5 O) 2.19 15.6 25.8 25.7 26.6 0.42", "Ga 49 (5 O, was 4 O) 2.37 -15.1 26.0 -26.0 26.8 0.98", "O 151 (Ga3) 2.58 4.47 5.94 5.63 6.10 0.29", "Ga 68 (4 O, was 5 O) 2.97 -28.2 -16.4 -16.6 -17.2 0.64", "O 144 (In2Ga, was InGa2) 3.13 4.03 1.97 1.90 2.07 0.78", "O 78 (InGa2) 3.15 5.20 4.89 4.58 5.08 0.36", "O 84 (Ga2) 3.21 -6.94 -6.24 -5.72 -6.54 0.60", "O 126 (InGa2) 3.22 5.52 4.54 4.25 4.75 0.41", "O 140 (In3Ga) 3.24 -2.42 -2.85 -2.75 -2.91 0.45", "O 74 (InGa2) 3.31 4.44 4.62 4.31 4.82 0.39", "Ga 43 (4 O) 3.67 -11.5 -13.1 -13.1 -13.5 0.63", "O 122 (In3Ga) 3.76 3.23 2.11 1.93 2.25 0.58", "In 21 (5 O) 3.84 -287 186 183 194 0.49", "O 86 (Ga3) 3.86 6.16 5.67 5.32 5.85 0.44", "In 4 (6 O) 3.86 -139 -155 -153 -161 0.50", "Ga 46 (4 O) 3.91 19.2 19.2 19.0 19.8 0.85", "In 1 (6 O, was 5 O) 3.98 -209 -200 -197 -212 0.72"]}, "run_times": ["r²SCAN ground state, with core levels and field gradients, in VASP, 2 runs (179 to 180 atoms): 566 to 582 s each on 16 vCPUs (AMD EPYC, Intel Xeon).", "LAK ground state, with core levels and field gradients, in VASP (179 atoms): 877 s on 16 vCPUs (AMD EPYC).", "HSE06 ground state, with core levels and field gradients, in VASP (179 atoms): 3,038 s on 16 vCPUs (Intel Xeon)."]}